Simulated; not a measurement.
{"formula": "NaLi2LaBr6", "space_group": "R3", "property": "spin–orbit splittings at the band edges", "method": {"name": "r²SCAN with spin–orbit coupling", "program": "dft", "known_error": "In our tests on 11 semiconductors with no atom heavier than tellurium, r²SCAN's split-off energies were typically 5% under the measured ones (in Carrier and Wei, arXiv:cond-mat/0403409), while its gaps are usually too narrow, and its spin splittings have had only one test against measurement (Sakano et al., arXiv:1205.3005)."}, "notes": ["The bands, and so the gap, were made self-consistent with spin–orbit coupling, with no atom moved.", "Coordinates of k are in the reciprocal axes of the conventional cell.", "The remaining notes are on the crystal's structure and ground state.", "The gap of a halide in r²SCAN+rVV10 is typically 25 to 35% too narrow, by our tests."], "caution": "Some of these results are doubtful; see the notes after them.", "values": {"r²SCAN_gap_without_the_coupling_eV": 4.28, "r²SCAN_gap_with_the_coupling_eV": 4.06, "valence_top_at": "near k = (0.03, 0, 0.03)", "conduction_bottom_at": "near k = (0, 0, 0.75)", "valence_spin_splitting_meV": 4, "valence_spin_splitting_coefficient_α_eV_Å": 0.08, "conduction_spin_splitting_meV": 10}, "structure": {"cell": {"a": 7.115, "c": 19.197}, "sites": [["Na", "3a", 0, 0, 0], ["Li", "3a", 0, 0, 0.2007], ["Li", "3a", 0, 0, 0.7006], ["La", "3a", 0, 0, 0.5041], ["Br", "9b", 0.0427, 0.3407, 0.7725], ["Br", "9b", 0.0427, 0.7039, 0.2734]], "relaxed_in": "r²SCAN+rVV10", "starting_structure": "a calculated one from the Alexandria database"}, "ground_state": {"method": "r²SCAN+rVV10", "program": "dft", "energy_above_hull_meV_per_atom": 53, "magnetic_order": "none"}, "notes_on_the_results": {"notes": ["Without the coupling, the valence edge at Γ has three levels within 75 meV. With it, the second pair of levels there lies 48 meV lower than the first, and the third 329 meV lower. The closest fit to one threefold level has a split-off energy of 300 meV. That doesn't count as a value, since without the coupling another level lies only 186 meV beyond them, and may be among those pairs.", "Without the coupling, the conduction edge isn't a threefold level that lies clear of the other bands, so it gets no split-off energy.", "Spins at the valence edge: the band's two branches lie 4.4 meV apart. The edge lies 0.030 Å⁻¹ from Γ, where time reversal makes them meet, and under 1 meV higher than the band there. Near Γ they part by 2αk, with a linear coefficient α of 0.08 eV Å across [0 0 1] and under 0.05 along it. The spins circle round the point at right angles to k, in Rashba's pattern. Their component along any one axis makes up at most 48% of their squared length, with each direction of k weighted by its splitting squared. Rashba's pattern makes up 89% of the spins' squared length, with the same weights.", "Spins at the conduction edge: the band's two branches lie 10 meV apart, with their spins along [0 0 1]. The edge is a valley away from the k-points at which time reversal makes them meet, so it has no linear coefficient."]}, "run_times": {"this_property": ["r²SCAN single point, 2 runs (10 atoms): 6 s (50 k-points) and 9 s (162 k-points) on 4 vCPUs (AMD EPYC).", "r²SCAN single point with band energies, 2 runs (10 atoms, 50 k-points): 9 s (bands at 41 k-points) and 14 s (bands at 10 k-points) on 4 vCPUs.", "r²SCAN+SOC single point with band energies (10 atoms, 50 k-points, with a search for the band edges over many further k-points): 23 s on 16 vCPUs (Intel Xeon).", "Together these used 8.7 vCPU-minutes."]}}